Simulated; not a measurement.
{"subject": "A step of wet etching: the Ge–O bond of GeH₂(GeH₃)–OH, attacked in water by HF, with 3 further water molecules", "context": "The cluster is a free molecule that stands for one site of germanium, with no lattice to hold it. The etchant is met in dilute HF. Clusters and etchants are crossed systematically, so this needn't be a workable etch, and one step's rate isn't a film's etch rate.", "cluster_smiles": "[GeH3][GeH2:1][OH:2]", "etchant_smiles": "[FH:3]", "numbered_atoms": "1 is the centre, 2 leaves it, and 3 or an atom like it attacks. Protons on N, O, S and halogens are free to move, so the names are of the starting forms.", "total_charge": 0, "method": {"search": "A learned potential (OrbMol-v2), with a correction for the solvent that we fitted to DFT, searched at random for the complexes, intermediates and saddles, with protons passing directly or by way of the other molecules. It kept only paths on which the named etchant breaks the named bond, though a water may bind the centre too, and which leave the cluster's other bonds whole. So an attack by another of the molecules, on another bond or on a capping group may be faster. Most of that search ran on a quicker network that we taught to copy the potential, which then refined the lowest. All structures are closed shells, so no path by way of radicals, or of the solid's own electrons and holes, was searched.", "structures_and_vibrations": "B3LYP-D4 in PySCF, in a C-PCM continuum of water with SMD's radii (but at least 2 Å for metals), then converged the lowest candidates, followed each saddle downhill to both its ends by relaxations in short steps, and gave the vibrations, by differences of its forces. Its basis is def2-SVP on H to F, and def2-TZVP on heavier atoms without the main groups' f functions, with diffuse functions on N, chalcogens and halogens. Every structure, vibration and energy here is from DFT or beyond. ", "energies": "Final energies are single points by PySCF, in the def2-TZVPD basis with density fitting, in SMD's continuum of water at 25 °C, with SMD18's radii for Br and I and at least 2 Å for each metal. Elements past Kr have def2's scalar-relativistic core potentials, and there is no other relativity, no spin–orbit coupling and no counterpoise correction. The second continuum is C-PCM, with 1.2 times the van der Waals radii (1.32 Å for H, and at least 2.4 Å for metals) and no surface tensions. The values in a vacuum are on the same structures. There most ions with two or more negative charges don't bind their last electrons, which only the basis holds in. CCSD(T) is a composite estimate of its basis limit in a vacuum, with ωB97M-V's solvation energy added: Hartree–Fock in quadruple zeta, MP2's correlation extrapolated from triple and quadruple zeta (both by PySCF), and Psi4's DLPNO-CCSD(T) less its local MP2 in triple zeta, with its normal cut-offs, but for a tight one on pairs and looser ones on triples. The bases are jun-cc-pV(n+d)Z for H, B to F and Al to Cl, cc-pwCVnZ for the d block, and aug-cc-pwCVnZ less its highest diffuse shell for the heavier p block, with core potentials from Cu on. The d block's outer cores and the heavier p block's d shells are correlated, and other cores are frozen. On 14 small reactions of ours, the local approximation was 0.014 eV (0.6% of their mean size) from canonical CCSD(T) on average, and at most 0.04 eV (3%), and bound every complex a little too weakly.", "charges_and_bond_orders": "Charges, Wiberg's bond orders (both in intrinsic atomic orbitals) and frontier levels are ωB97M-V's in SMD. Atoms are numbered by their lines in that point's own structure, and angles are in degrees.", "free_energies": "A free energy adds to each method's energy the zero-point and thermal terms of a rigid rotor and harmonic oscillator, with Grimme's free-rotor entropy for soft modes, at 1 mol/L. Each state is the lowest arrangement that was found for it, with no symmetry number or entropy of conformers, so values are for one bond. Changes of conformer and of hydrogen bonds, the moves of protons away from an intermediate's centre or within the reactants' and products' complexes, and a metal's uptake of water are all taken to be fast.", "barriers_and_rates": "The barrier is the largest rise in free energy along the path, from the separate reactants, their complex, or any intermediate that is reached before that rise's top. B3LYP-D4, with estimated thermal terms, judges which minima off the path are so reached. But where such a minimum seemed deep enough to raise the barrier, and its way in lay within about 30 kJ/mol of that top, ωB97M-V at 25 °C settles it for all methods. Every method's barrier is along the path that is lowest by ωB97M-V, which needn't be its own lowest. Rates are Eyring's, with no tunnelling or recrossing. The continuum is that of pure water at 25 °C at every temperature, which is a rough stand-in for a hot or concentrated bath, and its own entropy is counted in the energy. Bringing molecules together costs a gas's entropy here, so a barrier from the separate reactants probably grows too fast with temperature, by roughly 15 kJ/mol in 100 K, and these rates give no reliable activation energy."}, "known_errors": "These calculations missed their check against measurements, in every method. On 31 measured rates of molecules in water, ωB97M-V's barriers are 13 kJ/mol (17%) off on average, which is over a hundredfold in rate. It orders 49 of 53 clearly different pairs of molecules' rates rightly, but its differences are about as far off as the measured ones are large. Against 19 etch rates of Si, Ge and their compounds, each taken as one site's barrier, it's 27 kJ/mol (30%) off, and orders only 16 of 21 clear pairs rightly, so it doesn't predict selectivities. Its 22 activation energies are 30 kJ/mol (51%) too low on average. No molecule tested an oxidation, fluoride's attack on Si, or any bond of Si or Ge but Si–O, and nothing tested HfO₂, ZrO₂, a low-k film or any III–V compound but AlN. In our own tests, three new searches in place of the one, with an earlier and less thorough way of following them up, moved 102 barriers by 4 kJ/mol (6%) on average, 13 of them by over 10, and by at most 26. Converging and vibrating the structures again in a triple-zeta basis on every atom moved 21 smaller cases' barriers by 1.2 kJ/mol (1.4%) on average, and by at most 4. The forces leave out the grid's response. Adding it, on a finer grid, moved 34 structures' free energies by 0.3 kJ/mol on average (0.4% of a typical barrier), and by at most 3.", "separate_reactants": {"about": "The zero of every level is the cluster alone at 1 mol/L, and the etchant together with its waters at 1 mol/L, each in the continuum.", "cluster": {"centre": "Ge2", "centre's_charge": 0.71, "centre's_neighbours": [{"atoms": "Ge2–O1", "group": "OH, which leaves", "length_ang": 1.837, "bond_order": 0.73, "charge": -0.9, "hydrogen_bonds_accepted": 0}, {"atoms": "Ge2–Ge3", "group": "GeH₃", "length_ang": 2.438, "bond_order": 0.96, "charge": 0.25, "angle_from_the_leaving_atom": 110}, {"atoms": "Ge2–H5", "group": "H", "length_ang": 1.545, "bond_order": 0.93, "charge": -0.11, "angle_from_the_leaving_atom": 107}, {"atoms": "Ge2–H6", "group": "H", "length_ang": 1.539, "bond_order": 0.95, "charge": -0.1, "angle_from_the_leaving_atom": 102}], "highest_filled_eV": -9.608, "lowest_empty_eV": 1.107}, "etchant_with_its_waters": {"molecules": "HF + 3 H₂O", "highest_filled_eV": -11.694}}, "mechanism": "associative: the centre takes a new group, and the bond breaks afterwards", "lowest_path_found": [{"point": "the reactants' complex", "molecules": "Ge₂H₆O + HF + 3 H₂O", "free_energy_at_25_C_kJ_per_mol": {"ωB97M-V": 17.1, "PBE0-D3(BJ)": 12.4, "r²SCAN-D4": 13.3, "LC-ωPBE-D3(BJ)": 15.5, "ωB97M-V in C-PCM": 19.1}, "energy_without_thermal_terms_by_ωB97M-V_kJ_per_mol": -32.0, "centre": "Ge2", "centre's_charge": 0.69, "centre's_neighbours": [{"atoms": "Ge2–O3", "group": "OH, which leaves", "length_ang": 1.86, "bond_order": 0.67, "charge": -0.79, "hydrogen_bonds_accepted": 1}, {"atoms": "Ge2–Ge1", "group": "GeH₃", "length_ang": 2.437, "bond_order": 0.97, "charge": 0.26, "angle_from_the_leaving_atom": 108}, {"atoms": "Ge2–H11", "group": "H", "length_ang": 1.54, "bond_order": 0.95, "charge": -0.09, "angle_from_the_leaving_atom": 104}, {"atoms": "Ge2–H12", "group": "H", "length_ang": 1.537, "bond_order": 0.96, "charge": -0.08, "angle_from_the_leaving_atom": 102}]}, {"point": "saddle 1", "what": "Between the two ends of its descents, Ge2–F4 forms, H15 moves from O6 to O3, H16 moves from O7 to O5, H17 moves from O5 to O6 and H19 moves from F4 to O7.", "unstable_mode_per_cm": "386i", "that_mode_mostly_changes": ["O6–H17", "O5–H17"], "free_energy_at_25_C_kJ_per_mol": {"ωB97M-V": 66.1, "PBE0-D3(BJ)": 64.0, "r²SCAN-D4": 53.9, "LC-ωPBE-D3(BJ)": 64.7, "ωB97M-V in C-PCM": 70.9}, "energy_without_thermal_terms_by_ωB97M-V_kJ_per_mol": 13.3, "centre": "Ge2", "centre's_charge": 0.7, "centre's_neighbours": [{"atoms": "Ge2–O3", "group": "OH, which leaves", "length_ang": 1.977, "bond_order": 0.51, "charge": -0.88, "hydrogen_bonds_accepted": 1}, {"atoms": "Ge2–Ge1", "group": "GeH₃", "length_ang": 2.434, "bond_order": 0.96, "charge": 0.24, "angle_from_the_leaving_atom": 96}, {"atoms": "Ge2–F4", "group": "F", "length_ang": 2.154, "bond_order": 0.26, "charge": -0.7, "hydrogen_bonds_accepted": 1, "angle_from_the_leaving_atom": 171}, {"atoms": "Ge2–H11", "group": "H", "length_ang": 1.539, "bond_order": 0.94, "charge": -0.1, "angle_from_the_leaving_atom": 98}, {"atoms": "Ge2–H12", "group": "H", "length_ang": 1.533, "bond_order": 0.93, "charge": -0.11, "angle_from_the_leaving_atom": 89}], "other_changing_bonds": [{"atoms": "O3–H15", "length_ang": 1.526, "bond_order": 0.2}, {"atoms": "O5–H16", "length_ang": 1.032, "bond_order": 0.64}, {"atoms": "O5–H17", "length_ang": 1.143, "bond_order": 0.49}, {"atoms": "O6–H15", "length_ang": 1.035, "bond_order": 0.64}, {"atoms": "O6–H17", "length_ang": 1.293, "bond_order": 0.35}, {"atoms": "O7–H16", "length_ang": 1.54, "bond_order": 0.19}]}, {"point": "intermediate 1", "what": "an adduct", "molecules": "Ge₂H₇OF + 3 H₂O", "free_energy_at_25_C_kJ_per_mol": {"ωB97M-V": 6.5, "PBE0-D3(BJ)": 15.0, "r²SCAN-D4": 11.5, "LC-ωPBE-D3(BJ)": 11.7, "ωB97M-V in C-PCM": 5.7}, "energy_without_thermal_terms_by_ωB97M-V_kJ_per_mol": -48.4, "centre": "Ge2", "centre's_charge": 0.71, "centre's_neighbours": [{"atoms": "Ge2–O3", "group": "OH₂, which leaves", "length_ang": 2.435, "bond_order": 0.2, "charge": -0.75, "hydrogen_bonds_accepted": 0}, {"atoms": "Ge2–Ge1", "group": "GeH₃", "length_ang": 2.433, "bond_order": 0.97, "charge": 0.27, "angle_from_the_leaving_atom": 86}, {"atoms": "Ge2–F4", "group": "F", "length_ang": 1.902, "bond_order": 0.46, "charge": -0.63, "hydrogen_bonds_accepted": 1, "angle_from_the_leaving_atom": 174}, {"atoms": "Ge2–H11", "group": "H", "length_ang": 1.531, "bond_order": 0.94, "charge": -0.1, "angle_from_the_leaving_atom": 79}, {"atoms": "Ge2–H12", "group": "H", "length_ang": 1.534, "bond_order": 0.94, "charge": -0.09, "angle_from_the_leaving_atom": 85}]}, {"point": "held point 1", "what": "No lower saddle was found for this part, in which Ge2–O3 breaks. In its place this is the structure relaxed with Ge2–O3 held apart, from which DFT falls to the bonded side when it's let go.", "force_left_on_that_bond_eV_per_ang": 0.06, "free_energy_at_25_C_kJ_per_mol": {"ωB97M-V": 11.3, "PBE0-D3(BJ)": 18.0, "r²SCAN-D4": 17.9, "LC-ωPBE-D3(BJ)": 14.2, "ωB97M-V in C-PCM": 20.9}, "energy_without_thermal_terms_by_ωB97M-V_kJ_per_mol": -38.1, "centre": "Ge2", "centre's_charge": 0.73, "centre's_neighbours": [{"atoms": "Ge2–O3", "group": "OH₂, which leaves", "length_ang": 3.458, "bond_order": 0, "charge": -0.84, "hydrogen_bonds_accepted": 0}, {"atoms": "Ge2–Ge1", "group": "GeH₃", "length_ang": 2.436, "bond_order": 0.97, "charge": 0.27, "angle_from_the_leaving_atom": 78}, {"atoms": "Ge2–F4", "group": "F", "length_ang": 1.84, "bond_order": 0.55, "charge": -0.59, "hydrogen_bonds_accepted": 1, "angle_from_the_leaving_atom": 167}, {"atoms": "Ge2–H11", "group": "H", "length_ang": 1.539, "bond_order": 0.94, "charge": -0.08, "angle_from_the_leaving_atom": 89}, {"atoms": "Ge2–H12", "group": "H", "length_ang": 1.534, "bond_order": 0.94, "charge": -0.09, "angle_from_the_leaving_atom": 67}]}, {"point": "the products' complex", "molecules": "Ge₂H₅F + 4 H₂O", "free_energy_at_25_C_kJ_per_mol": {"ωB97M-V": 11.3, "PBE0-D3(BJ)": 17.0, "r²SCAN-D4": 15.9, "LC-ωPBE-D3(BJ)": 15.8, "ωB97M-V in C-PCM": 9.8}, "energy_without_thermal_terms_by_ωB97M-V_kJ_per_mol": -45.2, "centre": "Ge2", "centre's_charge": 0.73, "centre's_neighbours": [{"atoms": "Ge2–O3", "group": "OH₂, which leaves", "length_ang": 2.586, "bond_order": 0.14, "charge": -0.73, "hydrogen_bonds_accepted": 1}, {"atoms": "Ge2–Ge1", "group": "GeH₃", "length_ang": 2.434, "bond_order": 0.97, "charge": 0.27}, {"atoms": "Ge2–F4", "group": "F", "length_ang": 1.857, "bond_order": 0.51, "charge": -0.65, "hydrogen_bonds_accepted": 0}, {"atoms": "Ge2–H11", "group": "H", "length_ang": 1.535, "bond_order": 0.94, "charge": -0.1}, {"atoms": "Ge2–H12", "group": "H", "length_ang": 1.535, "bond_order": 0.94, "charge": -0.1}]}], "barrier": {"at_25_C_kJ_per_mol": {"ωB97M-V": 66.1, "PBE0-D3(BJ)": 64.0, "r²SCAN-D4": 53.9, "LC-ωPBE-D3(BJ)": 64.7, "ωB97M-V in C-PCM": 70.9}, "range_over_the_methods_kJ_per_mol": 17.0, "that_range_as_percent_of_ωB97M-V's_barrier": 26, "by_ωB97M-V_it_runs": "from the separate reactants to saddle 1", "its_parts_by_ωB97M-V_kJ_per_mol": {"energy_in_a_vacuum": 42.0, "the_continuum": -28.7, "zero_point_energy": 0.9, "thermal_enthalpy": -2.0, "minus_T_times_entropy": 54.0}, "the_same_rise_by_the_structures'_B3LYP-D4_kJ_per_mol": 63.4}, "rates": [{"celsius": 25, "barrier_by_ωB97M-V_kJ_per_mol": 66.1, "log10_of_the_rate_per_second_with_1_mol_per_L_of_etchant": {"ωB97M-V": 1.2, "PBE0-D3(BJ)": 1.6, "r²SCAN-D4": 3.3, "LC-ωPBE-D3(BJ)": 1.5, "ωB97M-V in C-PCM": 0.4}, "log10_of_the_dilute_rate_constant_from_the_separate_reactants_by_ωB97M-V_L_per_mol_s": 1.2}, {"celsius": 80, "barrier_by_ωB97M-V_kJ_per_mol": 76.6, "log10_of_the_rate_per_second_with_1_mol_per_L_of_etchant": {"ωB97M-V": 1.5, "PBE0-D3(BJ)": 1.9, "r²SCAN-D4": 3.3, "LC-ωPBE-D3(BJ)": 1.8, "ωB97M-V in C-PCM": 0.8}}], "net_reaction": {"about": "That bond's reaction with the neutral reagent, between separate molecules in the continuum with no explicit water, each at 1 mol/L but for water, which is pure. Against eight measured equilibria, ωB97M-V's net reactions are 28 kJ/mol (109%) too favourable for the four in which HF replaces a borate's OH, and 6 (47%) off on average for the rest. Against the NBS tables (Wagman et al., J. Phys. Chem. Ref. Data 11, Suppl. 2, 1982), ωB97M-V in SMD hydrates a lone HF 14 kJ/mol (43%) too weakly, and a water 4 kJ/mol (16%) too strongly, which by itself makes the side with HF too high.", "smiles": "F + [OH][GeH2][GeH3] >> O + [F][GeH2][GeH3]", "free_energy_at_25_C_kJ_per_mol": {"ωB97M-V": -34.3, "PBE0-D3(BJ)": -31.3, "r²SCAN-D4": -33.8, "LC-ωPBE-D3(BJ)": -33.4, "CCSD(T)": -29.6, "ωB97M-V in C-PCM": -30.1}, "energy_without_thermal_terms_by_ωB97M-V_kJ_per_mol": -41.4}, "other_saddles_or_held_points": {"about": "These are the structures' own B3LYP-D4 energies, with no thermal terms, above the reactants' complex. None is on the paths above.", "list": [{"between": ["the reactants' complex", "a side reaction's product"], "is_a_saddle": true, "energy_kJ_per_mol": 47.8, "changing_bonds_ang": ["Ge–O 3.58", "Ge–O 1.93", "F–H 1.47", "O–H 1.35", "O–H 1.02", "O–H 1.10"]}, {"between": ["intermediate 1", "a side reaction's product"], "is_a_saddle": true, "energy_kJ_per_mol": 56.6, "changing_bonds_ang": ["Ge–O 2.01", "Ge–F 2.71"]}, {"between": ["the reactants' complex", "an adduct"], "is_a_saddle": true, "energy_kJ_per_mol": 58.1, "changing_bonds_ang": ["Ge–O 2.06", "F–H 2.95"]}, {"between": ["the reactants' complex", "the products' complex"], "is_a_saddle": true, "energy_kJ_per_mol": 64.8, "changing_bonds_ang": ["Ge–O 2.15", "Ge–F 1.97", "F–H 2.20"]}]}, "starts_in_the_search": 9978, "series": ["Ge–OH, with H or GeH₃ on the centre, in which what changes is the number of GeH₃ groups on the centre", "GeH₂(GeH₃)–OH with each etchant"], "structures_ang": {"the separate cluster": ["O 1.021 1.671 0.957", "Ge -0.526 0.808 0.470", "Ge 0.019 -1.160 -0.861", "H 1.632 1.067 1.407", "H -1.287 0.465 1.771", "H -1.271 1.908 -0.305", "H 0.928 -2.103 -0.048", "H -1.270 -1.915 -1.242", "H 0.755 -0.741 -2.148"], "the reactants' complex": ["Ge 2.067 -0.983 -0.271", "Ge 1.605 0.277 1.763", "O -0.168 0.839 1.717", "F -1.849 -0.835 1.748", "O -1.382 0.500 -2.264", "O -1.698 -1.788 -0.794", "O -0.625 2.350 -0.428", "H 1.331 -2.335 -0.234", "H 1.599 -0.178 -1.495", "H 3.583 -1.239 -0.378", "H 2.410 1.583 1.899", "H 1.644 -0.541 3.063", "H -1.093 -0.084 1.744", "H -1.766 -1.497 0.143", "H -2.243 0.690 -2.667", "H -0.896 1.706 -1.135", "H -1.515 -0.341 -1.756", "H -0.868 -2.288 -0.835", "H 0.205 2.739 -0.746", "H -0.341 1.428 0.924"], "saddle 1": ["Ge 1.254 -1.577 0.602", "Ge 1.254 0.856 0.688", "O 0.039 1.025 2.238", "F 2.309 0.727 -1.186", "O -1.932 -0.031 -1.265", "O -2.046 0.006 1.165", "O 0.244 0.179 -2.610", "H 2.664 -2.114 0.277", "H 0.287 -2.109 -0.475", "H 0.817 -2.172 1.961", "H 2.486 1.552 1.293", "H 0.305 1.745 -0.124", "H 0.332 0.483 2.987", "H -2.831 0.515 1.421", "H -1.240 0.431 1.655", "H -1.015 0.058 -1.731", "H -1.933 0.019 -0.123", "H -2.492 0.687 -1.605", "H 1.087 0.381 -2.100", "H 0.410 -0.659 -3.068"], "intermediate 1": ["Ge 1.225 1.569 0.230", "Ge -0.691 1.041 -1.173", "O -2.027 1.439 0.824", "F 0.251 0.551 -2.750", "O 0.427 -2.287 0.606", "O -1.276 -0.781 2.169", "O 1.685 -1.549 -1.758", "H 1.407 0.505 1.324", "H 1.000 2.940 0.897", "H 2.498 1.630 -0.637", "H -1.439 -0.289 -1.039", "H -1.506 2.194 -1.773", "H -1.759 2.220 1.332", "H 2.566 -1.206 -1.545", "H -2.018 -1.370 2.376", "H 0.844 -1.986 -0.238", "H 0.061 -3.161 0.405", "H -0.688 -1.309 1.573", "H -1.792 0.656 1.392", "H 1.232 -0.806 -2.213"], "held point 1": ["Ge 1.345 -1.326 0.525", "Ge 1.406 1.092 0.233", "O -0.471 0.789 3.121", "F 2.023 1.298 -1.488", "O -2.075 0.330 -1.448", "O -2.090 -0.396 1.206", "O 0.158 -0.030 -3.044", "H 2.711 -1.885 0.085", "H 0.233 -1.937 -0.340", "H 1.107 -1.657 2.008", "H 2.476 1.846 1.042", "H 0.081 1.863 0.170", "H 0.278 0.184 3.227", "H -1.911 -1.348 1.212", "H -1.015 0.375 2.410", "H -1.262 0.202 -1.997", "H -2.024 -0.135 0.254", "H -2.281 1.274 -1.530", "H 0.900 0.427 -2.600", "H 0.412 -0.966 -3.047"], "the products' complex": ["Ge 0.706 -1.414 -1.457", "Ge -1.408 -2.131 -0.487", "O -1.358 0.255 0.510", "F -1.563 -3.847 -1.180", "O 1.910 2.226 0.824", "O -0.155 2.224 -1.000", "O 0.582 0.405 2.384", "H 1.603 -0.782 -0.379", "H 0.451 -0.382 -2.572", "H 1.424 -2.636 -2.063", "H -1.448 -2.478 1.008", "H -2.713 -1.539 -1.039", "H -2.221 0.453 0.906", "H 0.130 1.799 -1.824", "H 1.143 1.054 1.890", "H 1.977 3.110 1.217", "H -0.670 1.525 -0.528", "H 1.214 2.305 0.125", "H 1.101 -0.414 2.404", "H -0.706 0.268 1.262"]}, "run_times": ["search by a learned potential (OrbMol-v2) plus a model of solvation, 2 runs (11 to 20 atoms): 238 to 1,161 s each on 16 vCPUs (AMD EPYC).", "convergence of saddles, with the descents to their ends, by B3LYP-D4 in C-PCM water, in PySCF, 7 runs (20 atoms): 401 to 1,221 s each on 8 vCPUs (Intel Xeon).", "relaxation of the lowest candidates by B3LYP-D4 in C-PCM water, in PySCF, 3 runs (20 atoms): 228 to 398 s each on 8 vCPUs (AMD EPYC, Intel Xeon).", "vibrations by B3LYP-D4 in C-PCM water, in PySCF, 5 runs (20 atoms): 329 to 504 s each on 16 vCPUs (AMD EPYC, Intel Xeon).", "def2-TZVPD single points in PySCF, in four functionals in SMD water, and in ωB97M-V also in C-PCM and a vacuum, 13 runs (2 to 20 atoms): 11 to 457 s each on 4 vCPUs (AMD EPYC, Intel Xeon).", "search by a learned potential (OrbMol-v2) plus a model of solvation, 4 runs (2 to 9 atoms): 10 to 151 s each on 4 vCPUs (AMD EPYC).", "relaxation of the lowest candidates by B3LYP-D4 in C-PCM water, in PySCF, 5 runs (2 to 11 atoms): 12 to 117 s each on 4 vCPUs (AMD EPYC).", "vibrations by B3LYP-D4 in C-PCM water, in PySCF, 5 runs (2 to 11 atoms): 7 to 113 s each on 4 vCPUs (AMD EPYC)."]}